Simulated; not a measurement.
{"series": "elimination from an adsorbed fragment, as the face changes (reaction: AsH₂* + H* → AsH* + H₂(g); crystal: Si; cover of the other sites: H)", "what_changes": "the face", "about": "These values are gathered from the members' own records, and the series may have further members that aren't given here. A pair of members is compared in the methods that have both. The methods disagree on it if two put it in opposite orders, each by more than any stated margin, and it's otherwise too close to tell if one is within that margin. Signs are counted likewise. A percentage is null where the mean size is within the margin. Agreement between methods doesn't show that they're right.", "quantities": [{"quantity": "the barrier from the lowest earlier minimum on the surface to the saddle, in eV", "methods_and_checks": [{"for": ["(001)-2×1 with rebonded SB steps, at two neighbouring rebonded atoms at a step's foot (Si–AsH₂ and Si–H)"], "about": "Plane-wave PAW DFT on slabs in the DFT code, with no zero-point terms. A learned potential proposed the structures, r²SCAN+rVV10 converged them, and any other method is a single point on those. This sort of step hasn't been checked against measurements. Where 17 of our saddles' energies from the gas were set against experiments, mostly for small molecules on silicon and metals, r²SCAN+rVV10 was off by 0.38 eV on average (70% of their mean size), and too low in 16. On the same structures the error was 0.30 eV (55%) in rev-vdW-DF2, 0.28 eV (51%) in RPBE. RPBE has no dispersion term, so can put a state that dispersion binds, as it does a large adsorbed molecule, far too high. The methods' agreement is therefore also counted without it."}, {"for": ["(001)-2×1 with unrebonded SB steps, at two neighbouring atoms of a step's edge (Si–AsH₂ and Si–H)", "(001)-2×1, at the two atoms of one dimer (Si–AsH₂ and Si–H)"], "about": "Plane-wave PAW DFT on slabs in the DFT code, with no zero-point terms. A learned potential proposed the structures, r²SCAN+rVV10 converged them, and any other method is a single point on those. This sort of step hasn't been checked against measurements. Where 17 of our saddles' energies from the gas were set against experiments, mostly for small molecules on silicon and metals, r²SCAN+rVV10 was off by 0.38 eV on average (70% of their mean size), and too low in 16. On the same structures the error was 0.30 eV (55%) in rev-vdW-DF2, 0.28 eV (51%) in RPBE. RPBE has no dispersion term, so can put a state that dispersion binds, as it does a large adsorbed molecule, far too high. The methods' agreement is therefore also counted without it. A value “on a cluster” is a hybrid's on the slab, corrected to the named method on a cluster that is cut from it, and so isn't independent of that hybrid's."}], "members": [{"member": "(001)-2×1 with rebonded SB steps, at two neighbouring rebonded atoms at a step's foot (Si–AsH₂ and Si–H)", "note": "Its own record lists a doubt.", "r²SCAN+rVV10": 2.09, "HSE06-D3(BJ)": 2.13, "rev-vdW-DF2": 1.98, "RPBE": 1.97}, {"member": "(001)-2×1 with unrebonded SB steps, at two neighbouring atoms of a step's edge (Si–AsH₂ and Si–H)", "r²SCAN+rVV10": 1.99, "HSE06-D3(BJ)": 2.04, "rev-vdW-DF2": 1.85, "RPBE": 1.93}, {"member": "(001)-2×1, at the two atoms of one dimer (Si–AsH₂ and Si–H)", "note": "Its own record lists a doubt.", "r²SCAN+rVV10": 2.49, "CCSD(T) on a cluster": 2.61, "HSE06-D3(BJ)": 2.51, "rev-vdW-DF2": 2.25, "RPBE": 2.28, "ωB97M-V on a cluster": 2.53}], "agreement": {"margin": 0.03, "all methods but RPBE and CCSD(T) on a cluster and ωB97M-V on a cluster": {"on_each_member's_sign": {"agree": 3, "disagree": 0}, "on_each_pair's_order": {"agree": 3, "disagree": 0}}, "all methods": {"on_each_member's_sign": {"agree": 3, "disagree": 0}, "on_each_pair's_order": {"agree": 3, "disagree": 0}}, "HSE06-D3(BJ) against r²SCAN+rVV10": {"on_each_member's_sign": {"agree": 3, "disagree": 0}, "on_each_pair's_order": {"agree": 3, "disagree": 0}, "mean_difference": 0.0367, "mean_absolute_difference_as_percent_of_the_mean_size": 1.7, "mean_absolute_difference_in_changes_between_members_as_percent_of_their_mean_size": 6.0}, "rev-vdW-DF2 against r²SCAN+rVV10": {"on_each_member's_sign": {"agree": 3, "disagree": 0}, "on_each_pair's_order": {"agree": 3, "disagree": 0}, "mean_difference": -0.163, "mean_absolute_difference_as_percent_of_the_mean_size": 7.5, "mean_absolute_difference_in_changes_between_members_as_percent_of_their_mean_size": 26.0}, "RPBE against r²SCAN+rVV10": {"on_each_member's_sign": {"agree": 3, "disagree": 0}, "on_each_pair's_order": {"agree": 3, "disagree": 0}, "mean_difference": -0.13, "mean_absolute_difference_as_percent_of_the_mean_size": 5.9, "mean_absolute_difference_in_changes_between_members_as_percent_of_their_mean_size": 30.0}}}, {"quantity": "the largest rise on the whole way from the reactants to the products, any desorption included, in eV", "methods_and_checks": [{"for": ["(001)-2×1 with rebonded SB steps, at two neighbouring rebonded atoms at a step's foot (Si–AsH₂ and Si–H)"], "about": "Plane-wave PAW DFT on slabs in the DFT code, with no zero-point terms. A learned potential proposed the structures, r²SCAN+rVV10 converged them, and any other method is a single point on those. This sort of step hasn't been checked against measurements. Where 17 of our saddles' energies from the gas were set against experiments, mostly for small molecules on silicon and metals, r²SCAN+rVV10 was off by 0.38 eV on average (70% of their mean size), and too low in 16. On the same structures the error was 0.30 eV (55%) in rev-vdW-DF2, 0.28 eV (51%) in RPBE. RPBE has no dispersion term, so can put a state that dispersion binds, as it does a large adsorbed molecule, far too high. The methods' agreement is therefore also counted without it."}, {"for": ["(001)-2×1 with unrebonded SB steps, at two neighbouring atoms of a step's edge (Si–AsH₂ and Si–H)", "(001)-2×1, at the two atoms of one dimer (Si–AsH₂ and Si–H)"], "about": "Plane-wave PAW DFT on slabs in the DFT code, with no zero-point terms. A learned potential proposed the structures, r²SCAN+rVV10 converged them, and any other method is a single point on those. This sort of step hasn't been checked against measurements. Where 17 of our saddles' energies from the gas were set against experiments, mostly for small molecules on silicon and metals, r²SCAN+rVV10 was off by 0.38 eV on average (70% of their mean size), and too low in 16. On the same structures the error was 0.30 eV (55%) in rev-vdW-DF2, 0.28 eV (51%) in RPBE. RPBE has no dispersion term, so can put a state that dispersion binds, as it does a large adsorbed molecule, far too high. The methods' agreement is therefore also counted without it. A value “on a cluster” is a hybrid's on the slab, corrected to the named method on a cluster that is cut from it, and so isn't independent of that hybrid's."}], "members": [{"member": "(001)-2×1 with rebonded SB steps, at two neighbouring rebonded atoms at a step's foot (Si–AsH₂ and Si–H)", "note": "Its own record lists a doubt.", "r²SCAN+rVV10": 2.09, "HSE06-D3(BJ)": 2.13, "rev-vdW-DF2": 1.98, "RPBE": 1.97}, {"member": "(001)-2×1 with unrebonded SB steps, at two neighbouring atoms of a step's edge (Si–AsH₂ and Si–H)", "r²SCAN+rVV10": 1.99, "HSE06-D3(BJ)": 2.04, "rev-vdW-DF2": 1.85, "RPBE": 1.93}, {"member": "(001)-2×1, at the two atoms of one dimer (Si–AsH₂ and Si–H)", "note": "Its own record lists a doubt.", "r²SCAN+rVV10": 2.49, "CCSD(T) on a cluster": 2.61, "HSE06-D3(BJ)": 2.51, "rev-vdW-DF2": 2.25, "RPBE": 2.28, "ωB97M-V on a cluster": 2.53}], "agreement": {"margin": 0.03, "all methods but RPBE and CCSD(T) on a cluster and ωB97M-V on a cluster": {"on_each_member's_sign": {"agree": 3, "disagree": 0}, "on_each_pair's_order": {"agree": 3, "disagree": 0}}, "all methods": {"on_each_member's_sign": {"agree": 3, "disagree": 0}, "on_each_pair's_order": {"agree": 3, "disagree": 0}}, "HSE06-D3(BJ) against r²SCAN+rVV10": {"on_each_member's_sign": {"agree": 3, "disagree": 0}, "on_each_pair's_order": {"agree": 3, "disagree": 0}, "mean_difference": 0.0367, "mean_absolute_difference_as_percent_of_the_mean_size": 1.7, "mean_absolute_difference_in_changes_between_members_as_percent_of_their_mean_size": 6.0}, "rev-vdW-DF2 against r²SCAN+rVV10": {"on_each_member's_sign": {"agree": 3, "disagree": 0}, "on_each_pair's_order": {"agree": 3, "disagree": 0}, "mean_difference": -0.163, "mean_absolute_difference_as_percent_of_the_mean_size": 7.5, "mean_absolute_difference_in_changes_between_members_as_percent_of_their_mean_size": 26.0}, "RPBE against r²SCAN+rVV10": {"on_each_member's_sign": {"agree": 3, "disagree": 0}, "on_each_pair's_order": {"agree": 3, "disagree": 0}, "mean_difference": -0.13, "mean_absolute_difference_as_percent_of_the_mean_size": 5.9, "mean_absolute_difference_in_changes_between_members_as_percent_of_their_mean_size": 30.0}}}, {"quantity": "the reaction energy, in eV", "methods_and_checks": [{"for": ["(001)-2×1 with rebonded SB steps, at two neighbouring rebonded atoms at a step's foot (Si–AsH₂ and Si–H)"], "about": "Plane-wave PAW DFT on slabs in the DFT code, with no zero-point terms. A learned potential proposed the structures, r²SCAN+rVV10 converged them, and any other method is a single point on those. This sort of step hasn't been checked against measurements. Where 17 of our saddles' energies from the gas were set against experiments, mostly for small molecules on silicon and metals, r²SCAN+rVV10 was off by 0.38 eV on average (70% of their mean size), and too low in 16. On the same structures the error was 0.30 eV (55%) in rev-vdW-DF2, 0.28 eV (51%) in RPBE. RPBE has no dispersion term, so can put a state that dispersion binds, as it does a large adsorbed molecule, far too high. The methods' agreement is therefore also counted without it."}, {"for": ["(001)-2×1 with unrebonded SB steps, at two neighbouring atoms of a step's edge (Si–AsH₂ and Si–H)", "(001)-2×1, at the two atoms of one dimer (Si–AsH₂ and Si–H)"], "about": "Plane-wave PAW DFT on slabs in the DFT code, with no zero-point terms. A learned potential proposed the structures, r²SCAN+rVV10 converged them, and any other method is a single point on those. This sort of step hasn't been checked against measurements. Where 17 of our saddles' energies from the gas were set against experiments, mostly for small molecules on silicon and metals, r²SCAN+rVV10 was off by 0.38 eV on average (70% of their mean size), and too low in 16. On the same structures the error was 0.30 eV (55%) in rev-vdW-DF2, 0.28 eV (51%) in RPBE. RPBE has no dispersion term, so can put a state that dispersion binds, as it does a large adsorbed molecule, far too high. The methods' agreement is therefore also counted without it. A value “on a cluster” is a hybrid's on the slab, corrected to the named method on a cluster that is cut from it, and so isn't independent of that hybrid's."}], "members": [{"member": "(001)-2×1 with rebonded SB steps, at two neighbouring rebonded atoms at a step's foot (Si–AsH₂ and Si–H)", "note": "Its own record lists a doubt.", "r²SCAN+rVV10": 1.2, "HSE06-D3(BJ)": 1.23, "rev-vdW-DF2": 1.02, "RPBE": 0.94}, {"member": "(001)-2×1 with unrebonded SB steps, at two neighbouring atoms of a step's edge (Si–AsH₂ and Si–H)", "r²SCAN+rVV10": 0.93, "CCSD(T) on a cluster": 0.95, "HSE06-D3(BJ)": 0.95, "rev-vdW-DF2": 0.78, "RPBE": 0.68, "ωB97M-V on a cluster": 1.0}, {"member": "(001)-2×1, at the two atoms of one dimer (Si–AsH₂ and Si–H)", "note": "Its own record lists a doubt.", "r²SCAN+rVV10": 0.93, "CCSD(T) on a cluster": 1.02, "HSE06-D3(BJ)": 1.0, "rev-vdW-DF2": 0.85, "RPBE": 0.78, "ωB97M-V on a cluster": 1.08}], "agreement": {"margin": 0.03, "all methods but RPBE and CCSD(T) on a cluster and ωB97M-V on a cluster": {"on_each_member's_sign": {"agree": 3, "disagree": 0}, "on_each_pair's_order": {"agree": 2, "disagree": 0, "too_close_to_tell": 1}}, "all methods": {"on_each_member's_sign": {"agree": 3, "disagree": 0}, "on_each_pair's_order": {"agree": 2, "disagree": 0, "too_close_to_tell": 1}}, "HSE06-D3(BJ) against r²SCAN+rVV10": {"on_each_member's_sign": {"agree": 3, "disagree": 0}, "on_each_pair's_order": {"agree": 2, "disagree": 0, "too_close_to_tell": 1}, "mean_difference": 0.04, "mean_absolute_difference_as_percent_of_the_mean_size": 3.9, "mean_absolute_difference_in_changes_between_members_as_percent_of_their_mean_size": 18.5}, "rev-vdW-DF2 against r²SCAN+rVV10": {"on_each_member's_sign": {"agree": 3, "disagree": 0}, "on_each_pair's_order": {"agree": 2, "disagree": 0, "too_close_to_tell": 1}, "mean_difference": -0.137, "mean_absolute_difference_as_percent_of_the_mean_size": 13.4, "mean_absolute_difference_in_changes_between_members_as_percent_of_their_mean_size": 37.0}, "RPBE against r²SCAN+rVV10": {"on_each_member's_sign": {"agree": 3, "disagree": 0}, "on_each_pair's_order": {"agree": 2, "disagree": 0, "too_close_to_tell": 1}, "mean_difference": -0.22, "mean_absolute_difference_as_percent_of_the_mean_size": 21.6, "mean_absolute_difference_in_changes_between_members_as_percent_of_their_mean_size": 40.7}, "CCSD(T) on a cluster against r²SCAN+rVV10": {"on_each_member's_sign": {"agree": 2, "disagree": 0}, "on_each_pair's_order": {"agree": 0, "disagree": 0, "too_close_to_tell": 1}, "mean_difference": 0.055, "mean_absolute_difference_as_percent_of_the_mean_size": 5.9, "mean_absolute_difference_in_changes_between_members_as_percent_of_their_mean_size": null}, "ωB97M-V on a cluster against r²SCAN+rVV10": {"on_each_member's_sign": {"agree": 2, "disagree": 0}, "on_each_pair's_order": {"agree": 0, "disagree": 0, "too_close_to_tell": 1}, "mean_difference": 0.11, "mean_absolute_difference_as_percent_of_the_mean_size": 11.8, "mean_absolute_difference_in_changes_between_members_as_percent_of_their_mean_size": null}}}]}